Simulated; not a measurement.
{"series": "Added O atoms in amorphous In–Ga oxides", "what_changes": "Ga's share of the cations, and the rate of cooling where the members' names differ in it", "about": "These values are gathered from the members' own records, and the series may have further members that aren't given here. A pair of members is compared in the methods that have both. The methods disagree on it if two put it in opposite orders, each by more than any stated margin, and it's otherwise too close to tell if one is within that margin. Signs are counted likewise. A percentage is null where the mean size is within the margin. Agreement between methods doesn't show that they're right.", "quantities": [{"quantity": "the mean over sites of the barrier of the lowest hop found at charge −2 (the spare oxide ion moves on), in eV"}, {"quantity": "the mean over sites of log10 of the rate per second of the lowest hop found at charge −2 (the spare oxide ion moves on), at 400 °C", "methods_and_checks": ["Plane-wave PAW DFT in our DFT code, in periodic amorphous cells of about 72 metal atoms that a learned potential quenched and r²SCAN relaxed. r²SCAN found the structures, and the hybrids are single points there. DD-PBE0 has 1/ε∞ of exact exchange, and HISS is a double range-separated hybrid. Each site is an O that was chosen at random, apart from its cell's others. \"HSE06, relaxed\" is no single point, but has each structure converged again in HSE06. At each charge DFT relaxed starting structures about the site. Where a first round of those gave a form of the wanted sort, with an even number of electrons, a learned potential proposed more. The lowest form of that sort was taken, which needn't be the lowest in the cell. Where hops were searched, it then settled, step by step, into any lower minimum that it reaches with its charge kept, either over less than 0.2 eV or, if that minimum is no hop away, by a way no higher than its lowest hop. The film wasn't annealed about it. At −2 the added O is an oxide ion like the rest, and is taken to be the one that is left over when all O are matched to the perfect film's sites by the least movement. At 0 two O are bonded, as a peroxide. The first starts lay within about 3.5 Å of the chosen O, and were followed wherever they relaxed to. The charge −1, which has one hole within 4.2 Å of the added O, was searched from their forms. A single hole counts as trapped if two atoms have at least 0.45 of its spin in r²SCAN, by Hirshfeld's moments. r²SCAN tends to spread a hole, and to distort the film too little about it. It may find none where a hybrid would, and the hybrids' single points may bind one too weakly. That, or a missed form, would make the correlation energy U too low. So a hole was also relaxed in HSE06 directly, with the metals pushed back from one O near the defect, and the spin set there. It began from r²SCAN's lowest minimum, or from the form with no hole, and r²SCAN's starts may include its result. In \"HSE06, relaxed\", levels and comparisons between sites take the lower of the two forms, unless that hole went over 4.2 Å away. Where it's over 0.1 eV the lower, those comparisons leave out the other methods' values that involve this charge, as a film's means always do. They leave out those values in every method where HSE06's hole didn't stay at the defect, and r²SCAN's lies over 0.2 eV above one that spread or went elsewhere. A hop moves the defect by over 1.5 Å, or changes which anions are bonded to each other. It keeps its charge all the way, and in r²SCAN has a barrier back of at least 0.15 eV. Ways on which the charge leaves for a band weren't aimed at, and don't count. An oxide ion often moves by pushing on the next, so any O within 3 Å of it may make that move. But where the spare's own place moves no more than 1.5 Å, it's called a rearrangement, and isn't ranked among the ion's hops. A peroxide's paths were searched without spin, so a lower one on which its two holes part would be missed. A hop's barrier is r²SCAN's highest saddle over the start, with no zero-point energy or correction for images. Where it has several, those within 0.1 eV of that one were tested too, and some lower ones, as where its prefactor is large. So was every saddle at which a peroxide's bond is over 1.6 Å long, or shared with a third O, as the hybrids raise those. Its rate adds the waiting time over any of them that lengthens the wait by a quarter or more in some method. An untested one may still be the slowest. A rate is along that one way, and counts no time in any minimum but the start. A hop's end may fall further. A single hop may be undone, so these aren't the activation energies of diffusion. A hop is a site's lowest of its sort in r²SCAN, even where the defect would sooner ionise. A site has no value where none of that sort was converged, and may have none where its search suggests a lower one, so those that have one needn't be typical. Nor has it one in a method in which the hop is shallow, with a filled level at its start or a counted saddle over the conduction edge or within 0.3 eV of it. Of a site's hops that end with the same sort of bonds among anions, only the lowest counts, and none does where a lower way was left unjoined. Rates are from harmonic transition-state theory with quantum modes and no thermal expansion, times Skodje and Truhlar's tunnelling factor for a parabolic barrier. A prefactor is one saddle's rate divided by exp(−barrier/kT), so it includes the zero-point energy, which the barrier leaves out. Every method's rate has r²SCAN's prefactor, in which any other mode within 15 cm⁻¹ of zero counts as 15. Two sites that lead to one form and hop count once. The methods share their sites, so they can agree on a difference that is only the sites' scatter. At 14 sites of seven such defects in two compositions, r²SCAN's search was repeated with about twice the starts and paths. Two, of F and Cl in an O's place, found lower starts and hadn't ended. Of the others' 14 lowest barriers, eight stayed within 0.05 eV, and six fell, by 3 to 23%, so a lower hop is often missed. Converged again in cells four times as large, in r²SCAN at the lower cutoff, 13 barriers moved by 0.06 eV (root mean square; 4% of their mean), and one of them by about 20%. Another, which moves 26 atoms, didn't converge there. At the same structures, 94 r²SCAN barriers, none of them O₂'s, differed in VASP by 0.05 eV (root mean square; 4% of their mean), and the oxide ion's by 9%. Against the RPA at the same structures, 131 barriers of F, Cl, N₂ and the oxide ion differed by 8% in r²SCAN, 4% in HSE06, 5% in DD-PBE0 and 14% in HISS (root mean squares, over their mean of 1.3 eV). But 31 of a peroxide were on average 5% under the RPA's in r²SCAN, and 28% over it in HSE06, 33% in DD-PBE0 and 55% in HISS. These defects' prefactors weren't tested, and nor was the harmonic approximation. We know of no measured barrier or rate that is surely this defect's, so these values are unchecked."], "members": [{"member": "In:Ga:Zn = 1:0:0, cooled at 30 K/ps", "note": "Over 13 of 14 sites, with a standard error of about 0.68. At 8 of them, in some method and with electrons at the conduction edge, the defect may sooner change its charge.", "r²SCAN": 6.9, "HSE06": 7.1, "DD-PBE0": 7.1}, {"member": "In:Ga:Zn = 3:1:0, cooled at 10 K/ps", "note": "Over 12 of 16 sites, with a standard error of about 0.79. At 6 of them, in some method and with electrons at the conduction edge, the defect may sooner change its charge.", "r²SCAN": 7.2, "HSE06": 6.8, "DD-PBE0": 6.7, "HSE06, relaxed": 6.8}, {"member": "In:Ga:Zn = 2:1:0, cooled at 10 K/ps", "note": "Over 13 of 16 sites, with a standard error of about 0.57. At 3 of them, in some method and with electrons at the conduction edge, the defect may sooner change its charge.", "r²SCAN": 7.6, "HSE06": 7.1, "DD-PBE0": 7.0, "HSE06, relaxed": 7.1}, {"member": "In:Ga:Zn = 1:1:0, cooled at 10 K/ps", "note": "Over 13 of 16 sites, with a standard error of about 0.59. At 5 of them, in some method and with electrons at the conduction edge, the defect may sooner change its charge.", "r²SCAN": 7.2, "HSE06": 7.2, "DD-PBE0": 7.1, "HSE06, relaxed": 7.2}, {"member": "In:Ga:Zn = 1:2:0, cooled at 10 K/ps", "note": "Over 14 of 16 sites, with a standard error of about 0.79. At 2 of them, in some method and with electrons at the conduction edge, the defect may sooner change its charge.", "r²SCAN": 6.2, "HSE06": 6.0, "DD-PBE0": 5.8, "HSE06, relaxed": 6.0}, {"member": "In:Ga:Zn = 1:5:0, cooled at 10 K/ps", "note": "Over 13 of 16 sites, with a standard error of about 0.59.", "r²SCAN": 7.2, "HSE06": 6.9, "DD-PBE0": 6.7, "HSE06, relaxed": 6.9}, {"member": "In:Ga:Zn = 0:1:0, cooled at 10 K/ps", "note": "Over 14 of 16 sites, with a standard error of about 0.82.", "r²SCAN": 6.6, "HSE06": 6.2, "DD-PBE0": 5.9, "HSE06, relaxed": 6.2}], "agreement": {"margin": 1.16, "all methods": {"on_each_member's_sign": {"agree": 7, "disagree": 0}, "on_each_pair's_order": {"agree": 0, "disagree": 0, "too_close_to_tell": 21}}, "HSE06 against r²SCAN": {"on_each_member's_sign": {"agree": 7, "disagree": 0}, "on_each_pair's_order": {"agree": 0, "disagree": 0, "too_close_to_tell": 21}, "mean_difference": -0.229, "mean_absolute_difference_as_percent_of_the_mean_size": 4.1, "mean_absolute_difference_in_changes_between_members_as_percent_of_their_mean_size": null}, "DD-PBE0 against r²SCAN": {"on_each_member's_sign": {"agree": 7, "disagree": 0}, "on_each_pair's_order": {"agree": 1, "disagree": 0, "too_close_to_tell": 20}, "mean_difference": -0.371, "mean_absolute_difference_as_percent_of_the_mean_size": 6.1, "mean_absolute_difference_in_changes_between_members_as_percent_of_their_mean_size": null}, "HSE06, relaxed against r²SCAN": {"on_each_member's_sign": {"agree": 6, "disagree": 0}, "on_each_pair's_order": {"agree": 0, "disagree": 0, "too_close_to_tell": 15}, "mean_difference": -0.3, "mean_absolute_difference_as_percent_of_the_mean_size": 4.3, "mean_absolute_difference_in_changes_between_members_as_percent_of_their_mean_size": null}}}, {"quantity": "the mean over sites of the barrier of the lowest hop found at charge 0 (the O–O bond passes to another pair of O), in eV"}, {"quantity": "the mean over sites of log10 of the rate per second of the lowest hop found at charge 0 (the O–O bond passes to another pair of O), at 400 °C", "methods_and_checks": ["Plane-wave PAW DFT in our DFT code, in periodic amorphous cells of about 72 metal atoms that a learned potential quenched and r²SCAN relaxed. r²SCAN found the structures, and the hybrids are single points there. DD-PBE0 has 1/ε∞ of exact exchange, and HISS is a double range-separated hybrid. Each site is an O that was chosen at random, apart from its cell's others. \"HSE06, relaxed\" is no single point, but has each structure converged again in HSE06. At each charge DFT relaxed starting structures about the site. Where a first round of those gave a form of the wanted sort, with an even number of electrons, a learned potential proposed more. The lowest form of that sort was taken, which needn't be the lowest in the cell. Where hops were searched, it then settled, step by step, into any lower minimum that it reaches with its charge kept, either over less than 0.2 eV or, if that minimum is no hop away, by a way no higher than its lowest hop. The film wasn't annealed about it. At −2 the added O is an oxide ion like the rest, and is taken to be the one that is left over when all O are matched to the perfect film's sites by the least movement. At 0 two O are bonded, as a peroxide. The first starts lay within about 3.5 Å of the chosen O, and were followed wherever they relaxed to. The charge −1, which has one hole within 4.2 Å of the added O, was searched from their forms. A single hole counts as trapped if two atoms have at least 0.45 of its spin in r²SCAN, by Hirshfeld's moments. r²SCAN tends to spread a hole, and to distort the film too little about it. It may find none where a hybrid would, and the hybrids' single points may bind one too weakly. That, or a missed form, would make the correlation energy U too low. So a hole was also relaxed in HSE06 directly, with the metals pushed back from one O near the defect, and the spin set there. It began from r²SCAN's lowest minimum, or from the form with no hole, and r²SCAN's starts may include its result. In \"HSE06, relaxed\", levels and comparisons between sites take the lower of the two forms, unless that hole went over 4.2 Å away. Where it's over 0.1 eV the lower, those comparisons leave out the other methods' values that involve this charge, as a film's means always do. They leave out those values in every method where HSE06's hole didn't stay at the defect, and r²SCAN's lies over 0.2 eV above one that spread or went elsewhere. A hop moves the defect by over 1.5 Å, or changes which anions are bonded to each other. It keeps its charge all the way, and in r²SCAN has a barrier back of at least 0.15 eV. Ways on which the charge leaves for a band weren't aimed at, and don't count. An oxide ion often moves by pushing on the next, so any O within 3 Å of it may make that move. But where the spare's own place moves no more than 1.5 Å, it's called a rearrangement, and isn't ranked among the ion's hops. A peroxide's paths were searched without spin, so a lower one on which its two holes part would be missed. A hop's barrier is r²SCAN's highest saddle over the start, with no zero-point energy or correction for images. Where it has several, those within 0.1 eV of that one were tested too, and some lower ones, as where its prefactor is large. So was every saddle at which a peroxide's bond is over 1.6 Å long, or shared with a third O, as the hybrids raise those. Its rate adds the waiting time over any of them that lengthens the wait by a quarter or more in some method. An untested one may still be the slowest. A rate is along that one way, and counts no time in any minimum but the start. A hop's end may fall further. A single hop may be undone, so these aren't the activation energies of diffusion. A hop is a site's lowest of its sort in r²SCAN, even where the defect would sooner ionise. A site has no value where none of that sort was converged, and may have none where its search suggests a lower one, so those that have one needn't be typical. Nor has it one in a method in which the hop is shallow, with a filled level at its start or a counted saddle over the conduction edge or within 0.3 eV of it. Of a site's hops that end with the same sort of bonds among anions, only the lowest counts, and none does where a lower way was left unjoined. Rates are from harmonic transition-state theory with quantum modes and no thermal expansion, times Skodje and Truhlar's tunnelling factor for a parabolic barrier. A prefactor is one saddle's rate divided by exp(−barrier/kT), so it includes the zero-point energy, which the barrier leaves out. Every method's rate has r²SCAN's prefactor, in which any other mode within 15 cm⁻¹ of zero counts as 15. Two sites that lead to one form and hop count once. The methods share their sites, so they can agree on a difference that is only the sites' scatter. At 14 sites of seven such defects in two compositions, r²SCAN's search was repeated with about twice the starts and paths. Two, of F and Cl in an O's place, found lower starts and hadn't ended. Of the others' 14 lowest barriers, eight stayed within 0.05 eV, and six fell, by 3 to 23%, so a lower hop is often missed. Converged again in cells four times as large, in r²SCAN at the lower cutoff, 13 barriers moved by 0.06 eV (root mean square; 4% of their mean), and one of them by about 20%. Another, which moves 26 atoms, didn't converge there. At the same structures, 94 r²SCAN barriers, none of them O₂'s, differed in VASP by 0.05 eV (root mean square; 4% of their mean), and the oxide ion's by 9%. Against the RPA at the same structures, 131 barriers of F, Cl, N₂ and the oxide ion differed by 8% in r²SCAN, 4% in HSE06, 5% in DD-PBE0 and 14% in HISS (root mean squares, over their mean of 1.3 eV). But 31 of a peroxide were on average 5% under the RPA's in r²SCAN, and 28% over it in HSE06, 33% in DD-PBE0 and 55% in HISS. These defects' prefactors weren't tested, and nor was the harmonic approximation. We know of no measured barrier or rate that is surely this defect's, so these values are unchecked."], "members": [{"member": "In:Ga:Zn = 1:0:0, cooled at 30 K/ps", "note": "Over 13 of 14 sites, with a standard error of about 0.36. At 13 of them, in some method and with electrons at the conduction edge, the defect may sooner change its charge.", "r²SCAN": 5.9, "HSE06": 2.9, "DD-PBE0": 2.9, "HSE06, relaxed": 2.9}, {"member": "In:Ga:Zn = 3:1:0, cooled at 10 K/ps", "note": "Over 16 of 16 sites, with a standard error of about 0.29. At 16 of them, in some method and with electrons at the conduction edge, the defect may sooner change its charge.", "r²SCAN": 5.8, "HSE06": 2.7, "DD-PBE0": 2.5, "HSE06, relaxed": 2.6}, {"member": "In:Ga:Zn = 2:1:0, cooled at 10 K/ps", "note": "Over 16 of 16 sites, with a standard error of about 0.59. At 16 of them, in some method and with electrons at the conduction edge, the defect may sooner change its charge.", "r²SCAN": 6.1, "HSE06": 3.2, "DD-PBE0": 2.9, "HSE06, relaxed": 3.1}, {"member": "In:Ga:Zn = 1:1:0, cooled at 10 K/ps", "note": "Over 16 of 16 sites, with a standard error of about 0.40. At 16 of them, in some method and with electrons at the conduction edge, the defect may sooner change its charge.", "r²SCAN": 6.3, "HSE06": 3.7, "DD-PBE0": 3.2, "HSE06, relaxed": 3.6}, {"member": "In:Ga:Zn = 1:2:0, cooled at 10 K/ps", "note": "Over 16 of 16 sites, with a standard error of about 0.33. At 16 of them, in some method and with electrons at the conduction edge, the defect may sooner change its charge.", "r²SCAN": 5.1, "HSE06": 2.3, "DD-PBE0": 1.6, "HSE06, relaxed": 2.3}, {"member": "In:Ga:Zn = 1:5:0, cooled at 10 K/ps", "note": "Over 14 of 16 sites, with a standard error of about 0.37. At 14 of them, in some method and with electrons at the conduction edge, the defect may sooner change its charge.", "r²SCAN": 5.6, "HSE06": 2.7, "DD-PBE0": 1.9, "HSE06, relaxed": 2.8}, {"member": "In:Ga:Zn = 0:1:0, cooled at 10 K/ps", "note": "Over 14 of 16 sites, with a standard error of about 0.47. At 14 of them, in some method and with electrons at the conduction edge, the defect may sooner change its charge.", "r²SCAN": 5.3, "HSE06": 2.3, "DD-PBE0": 1.3, "HSE06, relaxed": 2.3}], "agreement": {"margin": 0.83, "all methods": {"on_each_member's_sign": {"agree": 1, "disagree": 0, "too_close_to_tell": 6}, "on_each_pair's_order": {"agree": 2, "disagree": 0, "too_close_to_tell": 19}}, "HSE06 against r²SCAN": {"on_each_member's_sign": {"agree": 7, "disagree": 0}, "on_each_pair's_order": {"agree": 3, "disagree": 0, "too_close_to_tell": 18}, "mean_difference": -2.9, "mean_absolute_difference_as_percent_of_the_mean_size": 50.6, "mean_absolute_difference_in_changes_between_members_as_percent_of_their_mean_size": null}, "DD-PBE0 against r²SCAN": {"on_each_member's_sign": {"agree": 7, "disagree": 0}, "on_each_pair's_order": {"agree": 3, "disagree": 0, "too_close_to_tell": 18}, "mean_difference": -3.4, "mean_absolute_difference_as_percent_of_the_mean_size": 59.4, "mean_absolute_difference_in_changes_between_members_as_percent_of_their_mean_size": null}, "HSE06, relaxed against r²SCAN": {"on_each_member's_sign": {"agree": 7, "disagree": 0}, "on_each_pair's_order": {"agree": 2, "disagree": 0, "too_close_to_tell": 19}, "mean_difference": -2.93, "mean_absolute_difference_as_percent_of_the_mean_size": 51.1, "mean_absolute_difference_in_changes_between_members_as_percent_of_their_mean_size": null}}}, {"quantity": "the mean over sites of the level (0/−2) from the conduction edge, in eV", "methods_and_checks": ["Plane-wave PAW DFT in our DFT code, in periodic amorphous cells of about 72 metal atoms that a learned potential quenched and r²SCAN relaxed. r²SCAN found the structures, and the hybrids are single points there. DD-PBE0 has 1/ε∞ of exact exchange, and HISS is a double range-separated hybrid. Each site is an O that was chosen at random, apart from its cell's others. \"HSE06, relaxed\" is no single point, but has each structure converged again in HSE06. At each charge DFT relaxed starting structures about the site. Where a first round of those gave a form of the wanted sort, with an even number of electrons, a learned potential proposed more. The lowest form of that sort was taken, which needn't be the lowest in the cell. Where hops were searched, it then settled, step by step, into any lower minimum that it reaches with its charge kept, either over less than 0.2 eV or, if that minimum is no hop away, by a way no higher than its lowest hop. The film wasn't annealed about it. At −2 the added O is an oxide ion like the rest, and is taken to be the one that is left over when all O are matched to the perfect film's sites by the least movement. At 0 two O are bonded, as a peroxide. The first starts lay within about 3.5 Å of the chosen O, and were followed wherever they relaxed to. The charge −1, which has one hole within 4.2 Å of the added O, was searched from their forms. A single hole counts as trapped if two atoms have at least 0.45 of its spin in r²SCAN, by Hirshfeld's moments. r²SCAN tends to spread a hole, and to distort the film too little about it. It may find none where a hybrid would, and the hybrids' single points may bind one too weakly. That, or a missed form, would make the correlation energy U too low. So a hole was also relaxed in HSE06 directly, with the metals pushed back from one O near the defect, and the spin set there. It began from r²SCAN's lowest minimum, or from the form with no hole, and r²SCAN's starts may include its result. In \"HSE06, relaxed\", levels and comparisons between sites take the lower of the two forms, unless that hole went over 4.2 Å away. Where it's over 0.1 eV the lower, those comparisons leave out the other methods' values that involve this charge, as a film's means always do. They leave out those values in every method where HSE06's hole didn't stay at the defect, and r²SCAN's lies over 0.2 eV above one that spread or went elsewhere. A formation energy has the Fermi level at the same method's conduction edge, counts O from ½O₂ at rest, and has Kumagai and Oba's correction for a charge's images. A level (q/q′) is the Fermi level at which those charges' lowest forms tie. Unless they say otherwise, levels are counted from the same method's conduction edge in the perfect cell, with its atoms at rest, so a positive one is in the band. The valence edge is that cell's highest filled level, and a level under it means that the holes would rather be in the band. Two charges' forms may lie at different places, and what is calculated from both then includes the energy of that move. A site that has no such form, as one that traps nothing, has no value. Two sites that lead to one form count once. The methods share their sites, so they can agree on a difference that is only the sites' scatter. At 30 sites of ten such defects in three compositions, r²SCAN's search was repeated with up to twice the starts and other random shakes. Of their 55 forms, 51 kept their energy within 0.05 eV. The other four differed by 0.3 to 0.5 eV (20 to 35% of r²SCAN's mean gap), two each way, so a search can miss a lower form. In cells four times as large, relaxed again in r²SCAN at the lower cutoff and with no new search, 55 formation energies moved by 0.13 eV, and 39 levels by 0.12 (root mean squares; both about 9% of that gap). Those of charged added O, of two holes and of two trapped electrons moved by up to 0.5. At the same structures, 16 r²SCAN levels differed in VASP by 0.04 eV, and 47 formation energies by 0.08 (root mean squares; 3 and 6% of that gap). From each method's conduction edge, 27 two-electron levels of added O, and of N, F or Cl in an O's place, lay on average 0.60 eV higher in r²SCAN than in the RPA with G₀W₀'s edge, and 0.42 higher in HSE06 (20 and 14% of G₀W₀'s gap). DD-PBE0's and HISS's differed from the RPA's by 2 and 4% of it (root mean squares). No energy or level of this defect in an amorphous film was compared with a measurement, so those and their trends with composition are unchecked. We found no sound measured energy of a peroxide of In, Ga or Zn. In crystals, the enthalpies of making Li₂O₂, SrO₂ and BaO₂ from their metals' oxides and O₂ were compared with measured ones, at 298 K and with r²SCAN's harmonic modes. HSE06's were too high by 0.29 eV for each added O (a root mean square; 49% of their size), which misses our bar of 0.2 eV, DD-PBE0's by 49%, HISS's by 41% and r²SCAN's by 27%. HSE06's changes between metals were off by 17% of the measured changes, within our bar of 50%. HSE06's gap of amorphous InGaZnO₄ is 21% under measured ones, and DD-PBE0's and HISS's are 8 to 9% over."], "members": [{"member": "In:Ga:Zn = 1:0:0, cooled at 30 K/ps", "note": "Over 14 of 14 sites, with a standard error of about 0.06. Hops were searched at 14 sites, which lets a form settle lower.", "r²SCAN": -0.53, "HSE06": -0.59, "DD-PBE0": -0.86, "HSE06, relaxed": -0.63}, {"member": "In:Ga:Zn = 3:1:0, cooled at 10 K/ps", "note": "Over 16 of 16 sites, with a standard error of about 0.04. Hops were searched at 15 sites, which lets a form settle lower.", "r²SCAN": -0.52, "HSE06": -0.62, "DD-PBE0": -0.94, "HSE06, relaxed": -0.65}, {"member": "In:Ga:Zn = 2:1:0, cooled at 10 K/ps", "note": "Over 16 of 16 sites, with a standard error of about 0.06. Hops were searched at 15 sites, which lets a form settle lower.", "r²SCAN": -0.66, "HSE06": -0.8, "DD-PBE0": -1.14, "HSE06, relaxed": -0.84}, {"member": "In:Ga:Zn = 1:1:0, cooled at 10 K/ps", "note": "Over 16 of 16 sites, with a standard error of about 0.05. Hops were searched at 16 sites, which lets a form settle lower.", "r²SCAN": -0.87, "HSE06": -0.99, "DD-PBE0": -1.39, "HSE06, relaxed": -1.02}, {"member": "In:Ga:Zn = 1:2:0, cooled at 10 K/ps", "note": "Over 16 of 16 sites, with a standard error of about 0.05. Hops were searched at 16 sites, which lets a form settle lower.", "r²SCAN": -1.09, "HSE06": -1.24, "DD-PBE0": -1.69, "HSE06, relaxed": -1.27}, {"member": "In:Ga:Zn = 1:5:0, cooled at 10 K/ps", "note": "Over 15 of 16 sites, with a standard error of about 0.04. Hops were searched at 16 sites, which lets a form settle lower.", "r²SCAN": -1.19, "HSE06": -1.37, "DD-PBE0": -1.87, "HSE06, relaxed": -1.4}, {"member": "In:Ga:Zn = 0:1:0, cooled at 10 K/ps", "note": "Over 16 of 16 sites, with a standard error of about 0.04. Hops were searched at 16 sites, which lets a form settle lower.", "r²SCAN": -1.44, "HSE06": -1.67, "DD-PBE0": -2.22, "HSE06, relaxed": -1.69}], "agreement": {"margin": 0.08, "all methods": {"on_each_member's_sign": {"agree": 7, "disagree": 0}, "on_each_pair's_order": {"agree": 20, "disagree": 0, "too_close_to_tell": 1}}, "HSE06 against r²SCAN": {"on_each_member's_sign": {"agree": 7, "disagree": 0}, "on_each_pair's_order": {"agree": 20, "disagree": 0, "too_close_to_tell": 1}, "mean_difference": -0.14, "mean_absolute_difference_as_percent_of_the_mean_size": 15.6, "mean_absolute_difference_in_changes_between_members_as_percent_of_their_mean_size": 15.5}, "DD-PBE0 against r²SCAN": {"on_each_member's_sign": {"agree": 7, "disagree": 0}, "on_each_pair's_order": {"agree": 20, "disagree": 0, "too_close_to_tell": 1}, "mean_difference": -0.544, "mean_absolute_difference_as_percent_of_the_mean_size": 60.5, "mean_absolute_difference_in_changes_between_members_as_percent_of_their_mean_size": 44.1}, "HSE06, relaxed against r²SCAN": {"on_each_member's_sign": {"agree": 7, "disagree": 0}, "on_each_pair's_order": {"agree": 20, "disagree": 0, "too_close_to_tell": 1}, "mean_difference": -0.171, "mean_absolute_difference_as_percent_of_the_mean_size": 19.0, "mean_absolute_difference_in_changes_between_members_as_percent_of_their_mean_size": 14.2}}}, {"quantity": "the mean over sites of the level (0/−1) from the conduction edge, in eV", "methods_and_checks": ["Plane-wave PAW DFT in our DFT code, in periodic amorphous cells of about 72 metal atoms that a learned potential quenched and r²SCAN relaxed. r²SCAN found the structures, and the hybrids are single points there. DD-PBE0 has 1/ε∞ of exact exchange, and HISS is a double range-separated hybrid. Each site is an O that was chosen at random, apart from its cell's others. \"HSE06, relaxed\" is no single point, but has each structure converged again in HSE06. At each charge DFT relaxed starting structures about the site. Where a first round of those gave a form of the wanted sort, with an even number of electrons, a learned potential proposed more. The lowest form of that sort was taken, which needn't be the lowest in the cell. Where hops were searched, it then settled, step by step, into any lower minimum that it reaches with its charge kept, either over less than 0.2 eV or, if that minimum is no hop away, by a way no higher than its lowest hop. The film wasn't annealed about it. At −2 the added O is an oxide ion like the rest, and is taken to be the one that is left over when all O are matched to the perfect film's sites by the least movement. At 0 two O are bonded, as a peroxide. The first starts lay within about 3.5 Å of the chosen O, and were followed wherever they relaxed to. The charge −1, which has one hole within 4.2 Å of the added O, was searched from their forms. A single hole counts as trapped if two atoms have at least 0.45 of its spin in r²SCAN, by Hirshfeld's moments. r²SCAN tends to spread a hole, and to distort the film too little about it. It may find none where a hybrid would, and the hybrids' single points may bind one too weakly. That, or a missed form, would make the correlation energy U too low. So a hole was also relaxed in HSE06 directly, with the metals pushed back from one O near the defect, and the spin set there. It began from r²SCAN's lowest minimum, or from the form with no hole, and r²SCAN's starts may include its result. In \"HSE06, relaxed\", levels and comparisons between sites take the lower of the two forms, unless that hole went over 4.2 Å away. Where it's over 0.1 eV the lower, those comparisons leave out the other methods' values that involve this charge, as a film's means always do. They leave out those values in every method where HSE06's hole didn't stay at the defect, and r²SCAN's lies over 0.2 eV above one that spread or went elsewhere. A formation energy has the Fermi level at the same method's conduction edge, counts O from ½O₂ at rest, and has Kumagai and Oba's correction for a charge's images. A level (q/q′) is the Fermi level at which those charges' lowest forms tie. Unless they say otherwise, levels are counted from the same method's conduction edge in the perfect cell, with its atoms at rest, so a positive one is in the band. The valence edge is that cell's highest filled level, and a level under it means that the holes would rather be in the band. Two charges' forms may lie at different places, and what is calculated from both then includes the energy of that move. A site that has no such form, as one that traps nothing, has no value. Two sites that lead to one form count once. The methods share their sites, so they can agree on a difference that is only the sites' scatter. At 30 sites of ten such defects in three compositions, r²SCAN's search was repeated with up to twice the starts and other random shakes. Of their 55 forms, 51 kept their energy within 0.05 eV. The other four differed by 0.3 to 0.5 eV (20 to 35% of r²SCAN's mean gap), two each way, so a search can miss a lower form. In cells four times as large, relaxed again in r²SCAN at the lower cutoff and with no new search, 55 formation energies moved by 0.13 eV, and 39 levels by 0.12 (root mean squares; both about 9% of that gap). Those of charged added O, of two holes and of two trapped electrons moved by up to 0.5. At the same structures, 16 r²SCAN levels differed in VASP by 0.04 eV, and 47 formation energies by 0.08 (root mean squares; 3 and 6% of that gap). From each method's conduction edge, 27 two-electron levels of added O, and of N, F or Cl in an O's place, lay on average 0.60 eV higher in r²SCAN than in the RPA with G₀W₀'s edge, and 0.42 higher in HSE06 (20 and 14% of G₀W₀'s gap). DD-PBE0's and HISS's differed from the RPA's by 2 and 4% of it (root mean squares). No energy or level of this defect in an amorphous film was compared with a measurement, so those and their trends with composition are unchecked. We found no sound measured energy of a peroxide of In, Ga or Zn. In crystals, the enthalpies of making Li₂O₂, SrO₂ and BaO₂ from their metals' oxides and O₂ were compared with measured ones, at 298 K and with r²SCAN's harmonic modes. HSE06's were too high by 0.29 eV for each added O (a root mean square; 49% of their size), which misses our bar of 0.2 eV, DD-PBE0's by 49%, HISS's by 41% and r²SCAN's by 27%. HSE06's changes between metals were off by 17% of the measured changes, within our bar of 50%. HSE06's gap of amorphous InGaZnO₄ is 21% under measured ones, and DD-PBE0's and HISS's are 8 to 9% over."], "members": [{"member": "In:Ga:Zn = 1:0:0, cooled at 30 K/ps", "note": "Over 14 of 14 sites, with a standard error of about 0.09. Hops were searched at 14 sites, which lets a form settle lower.", "HSE06, relaxed": -0.27}, {"member": "In:Ga:Zn = 3:1:0, cooled at 10 K/ps", "note": "Over 16 of 16 sites, with a standard error of about 0.06. Hops were searched at 15 sites, which lets a form settle lower.", "HSE06, relaxed": -0.16}, {"member": "In:Ga:Zn = 2:1:0, cooled at 10 K/ps", "note": "Over 16 of 16 sites, with a standard error of about 0.09. Hops were searched at 15 sites, which lets a form settle lower.", "HSE06, relaxed": -0.31}, {"member": "In:Ga:Zn = 1:1:0, cooled at 10 K/ps", "note": "Over 16 of 16 sites, with a standard error of about 0.08. Hops were searched at 16 sites, which lets a form settle lower.", "HSE06, relaxed": -0.67}, {"member": "In:Ga:Zn = 1:2:0, cooled at 10 K/ps", "note": "Over 16 of 16 sites, with a standard error of about 0.09. Hops were searched at 16 sites, which lets a form settle lower.", "HSE06, relaxed": -0.92}, {"member": "In:Ga:Zn = 1:5:0, cooled at 10 K/ps", "note": "Over 15 of 16 sites, with a standard error of about 0.06. Hops were searched at 16 sites, which lets a form settle lower.", "HSE06, relaxed": -0.95}, {"member": "In:Ga:Zn = 0:1:0, cooled at 10 K/ps", "note": "Over 16 of 16 sites, with a standard error of about 0.06. Hops were searched at 16 sites, which lets a form settle lower.", "HSE06, relaxed": -1.26}]}, {"quantity": "the mean over sites of the level (−1/−2) from the conduction edge, in eV", "methods_and_checks": ["Plane-wave PAW DFT in our DFT code, in periodic amorphous cells of about 72 metal atoms that a learned potential quenched and r²SCAN relaxed. r²SCAN found the structures, and the hybrids are single points there. DD-PBE0 has 1/ε∞ of exact exchange, and HISS is a double range-separated hybrid. Each site is an O that was chosen at random, apart from its cell's others. \"HSE06, relaxed\" is no single point, but has each structure converged again in HSE06. At each charge DFT relaxed starting structures about the site. Where a first round of those gave a form of the wanted sort, with an even number of electrons, a learned potential proposed more. The lowest form of that sort was taken, which needn't be the lowest in the cell. Where hops were searched, it then settled, step by step, into any lower minimum that it reaches with its charge kept, either over less than 0.2 eV or, if that minimum is no hop away, by a way no higher than its lowest hop. The film wasn't annealed about it. At −2 the added O is an oxide ion like the rest, and is taken to be the one that is left over when all O are matched to the perfect film's sites by the least movement. At 0 two O are bonded, as a peroxide. The first starts lay within about 3.5 Å of the chosen O, and were followed wherever they relaxed to. The charge −1, which has one hole within 4.2 Å of the added O, was searched from their forms. A single hole counts as trapped if two atoms have at least 0.45 of its spin in r²SCAN, by Hirshfeld's moments. r²SCAN tends to spread a hole, and to distort the film too little about it. It may find none where a hybrid would, and the hybrids' single points may bind one too weakly. That, or a missed form, would make the correlation energy U too low. So a hole was also relaxed in HSE06 directly, with the metals pushed back from one O near the defect, and the spin set there. It began from r²SCAN's lowest minimum, or from the form with no hole, and r²SCAN's starts may include its result. In \"HSE06, relaxed\", levels and comparisons between sites take the lower of the two forms, unless that hole went over 4.2 Å away. Where it's over 0.1 eV the lower, those comparisons leave out the other methods' values that involve this charge, as a film's means always do. They leave out those values in every method where HSE06's hole didn't stay at the defect, and r²SCAN's lies over 0.2 eV above one that spread or went elsewhere. A formation energy has the Fermi level at the same method's conduction edge, counts O from ½O₂ at rest, and has Kumagai and Oba's correction for a charge's images. A level (q/q′) is the Fermi level at which those charges' lowest forms tie. Unless they say otherwise, levels are counted from the same method's conduction edge in the perfect cell, with its atoms at rest, so a positive one is in the band. The valence edge is that cell's highest filled level, and a level under it means that the holes would rather be in the band. Two charges' forms may lie at different places, and what is calculated from both then includes the energy of that move. A site that has no such form, as one that traps nothing, has no value. Two sites that lead to one form count once. The methods share their sites, so they can agree on a difference that is only the sites' scatter. At 30 sites of ten such defects in three compositions, r²SCAN's search was repeated with up to twice the starts and other random shakes. Of their 55 forms, 51 kept their energy within 0.05 eV. The other four differed by 0.3 to 0.5 eV (20 to 35% of r²SCAN's mean gap), two each way, so a search can miss a lower form. In cells four times as large, relaxed again in r²SCAN at the lower cutoff and with no new search, 55 formation energies moved by 0.13 eV, and 39 levels by 0.12 (root mean squares; both about 9% of that gap). Those of charged added O, of two holes and of two trapped electrons moved by up to 0.5. At the same structures, 16 r²SCAN levels differed in VASP by 0.04 eV, and 47 formation energies by 0.08 (root mean squares; 3 and 6% of that gap). From each method's conduction edge, 27 two-electron levels of added O, and of N, F or Cl in an O's place, lay on average 0.60 eV higher in r²SCAN than in the RPA with G₀W₀'s edge, and 0.42 higher in HSE06 (20 and 14% of G₀W₀'s gap). DD-PBE0's and HISS's differed from the RPA's by 2 and 4% of it (root mean squares). No energy or level of this defect in an amorphous film was compared with a measurement, so those and their trends with composition are unchecked. We found no sound measured energy of a peroxide of In, Ga or Zn. In crystals, the enthalpies of making Li₂O₂, SrO₂ and BaO₂ from their metals' oxides and O₂ were compared with measured ones, at 298 K and with r²SCAN's harmonic modes. HSE06's were too high by 0.29 eV for each added O (a root mean square; 49% of their size), which misses our bar of 0.2 eV, DD-PBE0's by 49%, HISS's by 41% and r²SCAN's by 27%. HSE06's changes between metals were off by 17% of the measured changes, within our bar of 50%. HSE06's gap of amorphous InGaZnO₄ is 21% under measured ones, and DD-PBE0's and HISS's are 8 to 9% over."], "members": [{"member": "In:Ga:Zn = 1:0:0, cooled at 30 K/ps", "note": "Over 14 of 14 sites, with a standard error of about 0.05. Hops were searched at 14 sites, which lets a form settle lower.", "HSE06, relaxed": -0.99}, {"member": "In:Ga:Zn = 3:1:0, cooled at 10 K/ps", "note": "Over 16 of 16 sites, with a standard error of about 0.06. Hops were searched at 15 sites, which lets a form settle lower.", "HSE06, relaxed": -1.14}, {"member": "In:Ga:Zn = 2:1:0, cooled at 10 K/ps", "note": "Over 15 of 16 sites, with a standard error of about 0.05. Hops were searched at 15 sites, which lets a form settle lower.", "HSE06, relaxed": -1.37}, {"member": "In:Ga:Zn = 1:1:0, cooled at 10 K/ps", "note": "Over 15 of 16 sites, with a standard error of about 0.08. Hops were searched at 16 sites, which lets a form settle lower.", "HSE06, relaxed": -1.37}, {"member": "In:Ga:Zn = 1:2:0, cooled at 10 K/ps", "note": "Over 14 of 16 sites, with a standard error of about 0.06. Hops were searched at 16 sites, which lets a form settle lower.", "HSE06, relaxed": -1.66}, {"member": "In:Ga:Zn = 1:5:0, cooled at 10 K/ps", "note": "Over 16 of 16 sites, with a standard error of about 0.05. Hops were searched at 16 sites, which lets a form settle lower.", "HSE06, relaxed": -1.84}, {"member": "In:Ga:Zn = 0:1:0, cooled at 10 K/ps", "note": "Over 15 of 16 sites, with a standard error of about 0.06. Hops were searched at 16 sites, which lets a form settle lower.", "HSE06, relaxed": -2.13}]}, {"quantity": "the mean over sites of the level (0/−2) over the valence edge, in eV", "methods_and_checks": ["Plane-wave PAW DFT in our DFT code, in periodic amorphous cells of about 72 metal atoms that a learned potential quenched and r²SCAN relaxed. r²SCAN found the structures, and the hybrids are single points there. DD-PBE0 has 1/ε∞ of exact exchange, and HISS is a double range-separated hybrid. Each site is an O that was chosen at random, apart from its cell's others. \"HSE06, relaxed\" is no single point, but has each structure converged again in HSE06. At each charge DFT relaxed starting structures about the site. Where a first round of those gave a form of the wanted sort, with an even number of electrons, a learned potential proposed more. The lowest form of that sort was taken, which needn't be the lowest in the cell. Where hops were searched, it then settled, step by step, into any lower minimum that it reaches with its charge kept, either over less than 0.2 eV or, if that minimum is no hop away, by a way no higher than its lowest hop. The film wasn't annealed about it. At −2 the added O is an oxide ion like the rest, and is taken to be the one that is left over when all O are matched to the perfect film's sites by the least movement. At 0 two O are bonded, as a peroxide. The first starts lay within about 3.5 Å of the chosen O, and were followed wherever they relaxed to. The charge −1, which has one hole within 4.2 Å of the added O, was searched from their forms. A single hole counts as trapped if two atoms have at least 0.45 of its spin in r²SCAN, by Hirshfeld's moments. r²SCAN tends to spread a hole, and to distort the film too little about it. It may find none where a hybrid would, and the hybrids' single points may bind one too weakly. That, or a missed form, would make the correlation energy U too low. So a hole was also relaxed in HSE06 directly, with the metals pushed back from one O near the defect, and the spin set there. It began from r²SCAN's lowest minimum, or from the form with no hole, and r²SCAN's starts may include its result. In \"HSE06, relaxed\", levels and comparisons between sites take the lower of the two forms, unless that hole went over 4.2 Å away. Where it's over 0.1 eV the lower, those comparisons leave out the other methods' values that involve this charge, as a film's means always do. They leave out those values in every method where HSE06's hole didn't stay at the defect, and r²SCAN's lies over 0.2 eV above one that spread or went elsewhere. A formation energy has the Fermi level at the same method's conduction edge, counts O from ½O₂ at rest, and has Kumagai and Oba's correction for a charge's images. A level (q/q′) is the Fermi level at which those charges' lowest forms tie. Unless they say otherwise, levels are counted from the same method's conduction edge in the perfect cell, with its atoms at rest, so a positive one is in the band. The valence edge is that cell's highest filled level, and a level under it means that the holes would rather be in the band. Two charges' forms may lie at different places, and what is calculated from both then includes the energy of that move. A site that has no such form, as one that traps nothing, has no value. Two sites that lead to one form count once. The methods share their sites, so they can agree on a difference that is only the sites' scatter. At 30 sites of ten such defects in three compositions, r²SCAN's search was repeated with up to twice the starts and other random shakes. Of their 55 forms, 51 kept their energy within 0.05 eV. The other four differed by 0.3 to 0.5 eV (20 to 35% of r²SCAN's mean gap), two each way, so a search can miss a lower form. In cells four times as large, relaxed again in r²SCAN at the lower cutoff and with no new search, 55 formation energies moved by 0.13 eV, and 39 levels by 0.12 (root mean squares; both about 9% of that gap). Those of charged added O, of two holes and of two trapped electrons moved by up to 0.5. At the same structures, 16 r²SCAN levels differed in VASP by 0.04 eV, and 47 formation energies by 0.08 (root mean squares; 3 and 6% of that gap). From each method's conduction edge, 27 two-electron levels of added O, and of N, F or Cl in an O's place, lay on average 0.60 eV higher in r²SCAN than in the RPA with G₀W₀'s edge, and 0.42 higher in HSE06 (20 and 14% of G₀W₀'s gap). DD-PBE0's and HISS's differed from the RPA's by 2 and 4% of it (root mean squares). No energy or level of this defect in an amorphous film was compared with a measurement, so those and their trends with composition are unchecked. We found no sound measured energy of a peroxide of In, Ga or Zn. In crystals, the enthalpies of making Li₂O₂, SrO₂ and BaO₂ from their metals' oxides and O₂ were compared with measured ones, at 298 K and with r²SCAN's harmonic modes. HSE06's were too high by 0.29 eV for each added O (a root mean square; 49% of their size), which misses our bar of 0.2 eV, DD-PBE0's by 49%, HISS's by 41% and r²SCAN's by 27%. HSE06's changes between metals were off by 17% of the measured changes, within our bar of 50%. HSE06's gap of amorphous InGaZnO₄ is 21% under measured ones, and DD-PBE0's and HISS's are 8 to 9% over."], "members": [{"member": "In:Ga:Zn = 1:0:0, cooled at 30 K/ps", "note": "Over 14 of 14 sites, with a standard error of about 0.07. Hops were searched at 14 sites, which lets a form settle lower.", "r²SCAN": 0.48, "HSE06": 1.36, "DD-PBE0": 1.7, "HSE06, relaxed": 1.4}, {"member": "In:Ga:Zn = 3:1:0, cooled at 10 K/ps", "note": "Over 16 of 16 sites, with a standard error of about 0.03. Hops were searched at 15 sites, which lets a form settle lower.", "r²SCAN": 0.78, "HSE06": 1.65, "DD-PBE0": 2.07, "HSE06, relaxed": 1.68}, {"member": "In:Ga:Zn = 2:1:0, cooled at 10 K/ps", "note": "Over 16 of 16 sites, with a standard error of about 0.06. Hops were searched at 15 sites, which lets a form settle lower.", "r²SCAN": 0.75, "HSE06": 1.62, "DD-PBE0": 2.06, "HSE06, relaxed": 1.64}, {"member": "In:Ga:Zn = 1:1:0, cooled at 10 K/ps", "note": "Over 16 of 16 sites, with a standard error of about 0.05. Hops were searched at 16 sites, which lets a form settle lower.", "r²SCAN": 0.74, "HSE06": 1.67, "DD-PBE0": 2.21, "HSE06, relaxed": 1.69}, {"member": "In:Ga:Zn = 1:2:0, cooled at 10 K/ps", "note": "Over 16 of 16 sites, with a standard error of about 0.05. Hops were searched at 16 sites, which lets a form settle lower.", "r²SCAN": 0.76, "HSE06": 1.67, "DD-PBE0": 2.26, "HSE06, relaxed": 1.69}, {"member": "In:Ga:Zn = 1:5:0, cooled at 10 K/ps", "note": "Over 15 of 16 sites, with a standard error of about 0.05. Hops were searched at 16 sites, which lets a form settle lower.", "r²SCAN": 0.81, "HSE06": 1.74, "DD-PBE0": 2.43, "HSE06, relaxed": 1.75}, {"member": "In:Ga:Zn = 0:1:0, cooled at 10 K/ps", "note": "Over 16 of 16 sites, with a standard error of about 0.05. Hops were searched at 16 sites, which lets a form settle lower.", "r²SCAN": 0.96, "HSE06": 1.89, "DD-PBE0": 2.64, "HSE06, relaxed": 1.9}], "agreement": {"margin": 0.1, "all methods": {"on_each_member's_sign": {"agree": 7, "disagree": 0}, "on_each_pair's_order": {"agree": 11, "disagree": 0, "too_close_to_tell": 10}}, "HSE06 against r²SCAN": {"on_each_member's_sign": {"agree": 7, "disagree": 0}, "on_each_pair's_order": {"agree": 11, "disagree": 0, "too_close_to_tell": 10}, "mean_difference": 0.903, "mean_absolute_difference_as_percent_of_the_mean_size": 119.7, "mean_absolute_difference_in_changes_between_members_as_percent_of_their_mean_size": 21.7}, "DD-PBE0 against r²SCAN": {"on_each_member's_sign": {"agree": 7, "disagree": 0}, "on_each_pair's_order": {"agree": 11, "disagree": 0, "too_close_to_tell": 10}, "mean_difference": 1.44, "mean_absolute_difference_as_percent_of_the_mean_size": 191.1, "mean_absolute_difference_in_changes_between_members_as_percent_of_their_mean_size": 138.5}, "HSE06, relaxed against r²SCAN": {"on_each_member's_sign": {"agree": 7, "disagree": 0}, "on_each_pair's_order": {"agree": 11, "disagree": 0, "too_close_to_tell": 10}, "mean_difference": 0.924, "mean_absolute_difference_as_percent_of_the_mean_size": 122.5, "mean_absolute_difference_in_changes_between_members_as_percent_of_their_mean_size": 17.4}}}, {"quantity": "the mean over sites of the level (0/−1) over the valence edge, in eV", "methods_and_checks": ["Plane-wave PAW DFT in our DFT code, in periodic amorphous cells of about 72 metal atoms that a learned potential quenched and r²SCAN relaxed. r²SCAN found the structures, and the hybrids are single points there. DD-PBE0 has 1/ε∞ of exact exchange, and HISS is a double range-separated hybrid. Each site is an O that was chosen at random, apart from its cell's others. \"HSE06, relaxed\" is no single point, but has each structure converged again in HSE06. At each charge DFT relaxed starting structures about the site. Where a first round of those gave a form of the wanted sort, with an even number of electrons, a learned potential proposed more. The lowest form of that sort was taken, which needn't be the lowest in the cell. Where hops were searched, it then settled, step by step, into any lower minimum that it reaches with its charge kept, either over less than 0.2 eV or, if that minimum is no hop away, by a way no higher than its lowest hop. The film wasn't annealed about it. At −2 the added O is an oxide ion like the rest, and is taken to be the one that is left over when all O are matched to the perfect film's sites by the least movement. At 0 two O are bonded, as a peroxide. The first starts lay within about 3.5 Å of the chosen O, and were followed wherever they relaxed to. The charge −1, which has one hole within 4.2 Å of the added O, was searched from their forms. A single hole counts as trapped if two atoms have at least 0.45 of its spin in r²SCAN, by Hirshfeld's moments. r²SCAN tends to spread a hole, and to distort the film too little about it. It may find none where a hybrid would, and the hybrids' single points may bind one too weakly. That, or a missed form, would make the correlation energy U too low. So a hole was also relaxed in HSE06 directly, with the metals pushed back from one O near the defect, and the spin set there. It began from r²SCAN's lowest minimum, or from the form with no hole, and r²SCAN's starts may include its result. In \"HSE06, relaxed\", levels and comparisons between sites take the lower of the two forms, unless that hole went over 4.2 Å away. Where it's over 0.1 eV the lower, those comparisons leave out the other methods' values that involve this charge, as a film's means always do. They leave out those values in every method where HSE06's hole didn't stay at the defect, and r²SCAN's lies over 0.2 eV above one that spread or went elsewhere. A formation energy has the Fermi level at the same method's conduction edge, counts O from ½O₂ at rest, and has Kumagai and Oba's correction for a charge's images. A level (q/q′) is the Fermi level at which those charges' lowest forms tie. Unless they say otherwise, levels are counted from the same method's conduction edge in the perfect cell, with its atoms at rest, so a positive one is in the band. The valence edge is that cell's highest filled level, and a level under it means that the holes would rather be in the band. Two charges' forms may lie at different places, and what is calculated from both then includes the energy of that move. A site that has no such form, as one that traps nothing, has no value. Two sites that lead to one form count once. The methods share their sites, so they can agree on a difference that is only the sites' scatter. At 30 sites of ten such defects in three compositions, r²SCAN's search was repeated with up to twice the starts and other random shakes. Of their 55 forms, 51 kept their energy within 0.05 eV. The other four differed by 0.3 to 0.5 eV (20 to 35% of r²SCAN's mean gap), two each way, so a search can miss a lower form. In cells four times as large, relaxed again in r²SCAN at the lower cutoff and with no new search, 55 formation energies moved by 0.13 eV, and 39 levels by 0.12 (root mean squares; both about 9% of that gap). Those of charged added O, of two holes and of two trapped electrons moved by up to 0.5. At the same structures, 16 r²SCAN levels differed in VASP by 0.04 eV, and 47 formation energies by 0.08 (root mean squares; 3 and 6% of that gap). From each method's conduction edge, 27 two-electron levels of added O, and of N, F or Cl in an O's place, lay on average 0.60 eV higher in r²SCAN than in the RPA with G₀W₀'s edge, and 0.42 higher in HSE06 (20 and 14% of G₀W₀'s gap). DD-PBE0's and HISS's differed from the RPA's by 2 and 4% of it (root mean squares). No energy or level of this defect in an amorphous film was compared with a measurement, so those and their trends with composition are unchecked. We found no sound measured energy of a peroxide of In, Ga or Zn. In crystals, the enthalpies of making Li₂O₂, SrO₂ and BaO₂ from their metals' oxides and O₂ were compared with measured ones, at 298 K and with r²SCAN's harmonic modes. HSE06's were too high by 0.29 eV for each added O (a root mean square; 49% of their size), which misses our bar of 0.2 eV, DD-PBE0's by 49%, HISS's by 41% and r²SCAN's by 27%. HSE06's changes between metals were off by 17% of the measured changes, within our bar of 50%. HSE06's gap of amorphous InGaZnO₄ is 21% under measured ones, and DD-PBE0's and HISS's are 8 to 9% over."], "members": [{"member": "In:Ga:Zn = 1:0:0, cooled at 30 K/ps", "note": "Over 14 of 14 sites, with a standard error of about 0.10. Hops were searched at 14 sites, which lets a form settle lower.", "HSE06, relaxed": 1.76}, {"member": "In:Ga:Zn = 3:1:0, cooled at 10 K/ps", "note": "Over 16 of 16 sites, with a standard error of about 0.07. Hops were searched at 15 sites, which lets a form settle lower.", "HSE06, relaxed": 2.17}, {"member": "In:Ga:Zn = 2:1:0, cooled at 10 K/ps", "note": "Over 16 of 16 sites, with a standard error of about 0.09. Hops were searched at 15 sites, which lets a form settle lower.", "HSE06, relaxed": 2.16}, {"member": "In:Ga:Zn = 1:1:0, cooled at 10 K/ps", "note": "Over 16 of 16 sites, with a standard error of about 0.08. Hops were searched at 16 sites, which lets a form settle lower.", "HSE06, relaxed": 2.04}, {"member": "In:Ga:Zn = 1:2:0, cooled at 10 K/ps", "note": "Over 16 of 16 sites, with a standard error of about 0.09. Hops were searched at 16 sites, which lets a form settle lower.", "HSE06, relaxed": 2.05}, {"member": "In:Ga:Zn = 1:5:0, cooled at 10 K/ps", "note": "Over 15 of 16 sites, with a standard error of about 0.06. Hops were searched at 16 sites, which lets a form settle lower.", "HSE06, relaxed": 2.2}, {"member": "In:Ga:Zn = 0:1:0, cooled at 10 K/ps", "note": "Over 16 of 16 sites, with a standard error of about 0.06. Hops were searched at 16 sites, which lets a form settle lower.", "HSE06, relaxed": 2.33}]}, {"quantity": "the mean over sites of the level (−1/−2) over the valence edge, in eV", "methods_and_checks": ["Plane-wave PAW DFT in our DFT code, in periodic amorphous cells of about 72 metal atoms that a learned potential quenched and r²SCAN relaxed. r²SCAN found the structures, and the hybrids are single points there. DD-PBE0 has 1/ε∞ of exact exchange, and HISS is a double range-separated hybrid. Each site is an O that was chosen at random, apart from its cell's others. \"HSE06, relaxed\" is no single point, but has each structure converged again in HSE06. At each charge DFT relaxed starting structures about the site. Where a first round of those gave a form of the wanted sort, with an even number of electrons, a learned potential proposed more. The lowest form of that sort was taken, which needn't be the lowest in the cell. Where hops were searched, it then settled, step by step, into any lower minimum that it reaches with its charge kept, either over less than 0.2 eV or, if that minimum is no hop away, by a way no higher than its lowest hop. The film wasn't annealed about it. At −2 the added O is an oxide ion like the rest, and is taken to be the one that is left over when all O are matched to the perfect film's sites by the least movement. At 0 two O are bonded, as a peroxide. The first starts lay within about 3.5 Å of the chosen O, and were followed wherever they relaxed to. The charge −1, which has one hole within 4.2 Å of the added O, was searched from their forms. A single hole counts as trapped if two atoms have at least 0.45 of its spin in r²SCAN, by Hirshfeld's moments. r²SCAN tends to spread a hole, and to distort the film too little about it. It may find none where a hybrid would, and the hybrids' single points may bind one too weakly. That, or a missed form, would make the correlation energy U too low. So a hole was also relaxed in HSE06 directly, with the metals pushed back from one O near the defect, and the spin set there. It began from r²SCAN's lowest minimum, or from the form with no hole, and r²SCAN's starts may include its result. In \"HSE06, relaxed\", levels and comparisons between sites take the lower of the two forms, unless that hole went over 4.2 Å away. Where it's over 0.1 eV the lower, those comparisons leave out the other methods' values that involve this charge, as a film's means always do. They leave out those values in every method where HSE06's hole didn't stay at the defect, and r²SCAN's lies over 0.2 eV above one that spread or went elsewhere. A formation energy has the Fermi level at the same method's conduction edge, counts O from ½O₂ at rest, and has Kumagai and Oba's correction for a charge's images. A level (q/q′) is the Fermi level at which those charges' lowest forms tie. Unless they say otherwise, levels are counted from the same method's conduction edge in the perfect cell, with its atoms at rest, so a positive one is in the band. The valence edge is that cell's highest filled level, and a level under it means that the holes would rather be in the band. Two charges' forms may lie at different places, and what is calculated from both then includes the energy of that move. A site that has no such form, as one that traps nothing, has no value. Two sites that lead to one form count once. The methods share their sites, so they can agree on a difference that is only the sites' scatter. At 30 sites of ten such defects in three compositions, r²SCAN's search was repeated with up to twice the starts and other random shakes. Of their 55 forms, 51 kept their energy within 0.05 eV. The other four differed by 0.3 to 0.5 eV (20 to 35% of r²SCAN's mean gap), two each way, so a search can miss a lower form. In cells four times as large, relaxed again in r²SCAN at the lower cutoff and with no new search, 55 formation energies moved by 0.13 eV, and 39 levels by 0.12 (root mean squares; both about 9% of that gap). Those of charged added O, of two holes and of two trapped electrons moved by up to 0.5. At the same structures, 16 r²SCAN levels differed in VASP by 0.04 eV, and 47 formation energies by 0.08 (root mean squares; 3 and 6% of that gap). From each method's conduction edge, 27 two-electron levels of added O, and of N, F or Cl in an O's place, lay on average 0.60 eV higher in r²SCAN than in the RPA with G₀W₀'s edge, and 0.42 higher in HSE06 (20 and 14% of G₀W₀'s gap). DD-PBE0's and HISS's differed from the RPA's by 2 and 4% of it (root mean squares). No energy or level of this defect in an amorphous film was compared with a measurement, so those and their trends with composition are unchecked. We found no sound measured energy of a peroxide of In, Ga or Zn. In crystals, the enthalpies of making Li₂O₂, SrO₂ and BaO₂ from their metals' oxides and O₂ were compared with measured ones, at 298 K and with r²SCAN's harmonic modes. HSE06's were too high by 0.29 eV for each added O (a root mean square; 49% of their size), which misses our bar of 0.2 eV, DD-PBE0's by 49%, HISS's by 41% and r²SCAN's by 27%. HSE06's changes between metals were off by 17% of the measured changes, within our bar of 50%. HSE06's gap of amorphous InGaZnO₄ is 21% under measured ones, and DD-PBE0's and HISS's are 8 to 9% over."], "members": [{"member": "In:Ga:Zn = 1:0:0, cooled at 30 K/ps", "note": "Over 14 of 14 sites, with a standard error of about 0.05. Hops were searched at 14 sites, which lets a form settle lower.", "HSE06, relaxed": 1.04}, {"member": "In:Ga:Zn = 3:1:0, cooled at 10 K/ps", "note": "Over 16 of 16 sites, with a standard error of about 0.05. Hops were searched at 15 sites, which lets a form settle lower.", "HSE06, relaxed": 1.19}, {"member": "In:Ga:Zn = 2:1:0, cooled at 10 K/ps", "note": "Over 15 of 16 sites, with a standard error of about 0.05. Hops were searched at 15 sites, which lets a form settle lower.", "HSE06, relaxed": 1.11}, {"member": "In:Ga:Zn = 1:1:0, cooled at 10 K/ps", "note": "Over 15 of 16 sites, with a standard error of about 0.09. Hops were searched at 16 sites, which lets a form settle lower.", "HSE06, relaxed": 1.33}, {"member": "In:Ga:Zn = 1:2:0, cooled at 10 K/ps", "note": "Over 14 of 16 sites, with a standard error of about 0.07. Hops were searched at 16 sites, which lets a form settle lower.", "HSE06, relaxed": 1.32}, {"member": "In:Ga:Zn = 1:5:0, cooled at 10 K/ps", "note": "Over 16 of 16 sites, with a standard error of about 0.06. Hops were searched at 16 sites, which lets a form settle lower.", "HSE06, relaxed": 1.32}, {"member": "In:Ga:Zn = 0:1:0, cooled at 10 K/ps", "note": "Over 15 of 16 sites, with a standard error of about 0.07. Hops were searched at 16 sites, which lets a form settle lower.", "HSE06, relaxed": 1.47}]}, {"quantity": "the mean over sites of the correlation energy U, which is the second electron's level less the first's, in eV", "methods_and_checks": ["Plane-wave PAW DFT in our DFT code, in periodic amorphous cells of about 72 metal atoms that a learned potential quenched and r²SCAN relaxed. r²SCAN found the structures, and the hybrids are single points there. DD-PBE0 has 1/ε∞ of exact exchange, and HISS is a double range-separated hybrid. Each site is an O that was chosen at random, apart from its cell's others. \"HSE06, relaxed\" is no single point, but has each structure converged again in HSE06. At each charge DFT relaxed starting structures about the site. Where a first round of those gave a form of the wanted sort, with an even number of electrons, a learned potential proposed more. The lowest form of that sort was taken, which needn't be the lowest in the cell. Where hops were searched, it then settled, step by step, into any lower minimum that it reaches with its charge kept, either over less than 0.2 eV or, if that minimum is no hop away, by a way no higher than its lowest hop. The film wasn't annealed about it. At −2 the added O is an oxide ion like the rest, and is taken to be the one that is left over when all O are matched to the perfect film's sites by the least movement. At 0 two O are bonded, as a peroxide. The first starts lay within about 3.5 Å of the chosen O, and were followed wherever they relaxed to. The charge −1, which has one hole within 4.2 Å of the added O, was searched from their forms. A single hole counts as trapped if two atoms have at least 0.45 of its spin in r²SCAN, by Hirshfeld's moments. r²SCAN tends to spread a hole, and to distort the film too little about it. It may find none where a hybrid would, and the hybrids' single points may bind one too weakly. That, or a missed form, would make the correlation energy U too low. So a hole was also relaxed in HSE06 directly, with the metals pushed back from one O near the defect, and the spin set there. It began from r²SCAN's lowest minimum, or from the form with no hole, and r²SCAN's starts may include its result. In \"HSE06, relaxed\", levels and comparisons between sites take the lower of the two forms, unless that hole went over 4.2 Å away. Where it's over 0.1 eV the lower, those comparisons leave out the other methods' values that involve this charge, as a film's means always do. They leave out those values in every method where HSE06's hole didn't stay at the defect, and r²SCAN's lies over 0.2 eV above one that spread or went elsewhere. A formation energy has the Fermi level at the same method's conduction edge, counts O from ½O₂ at rest, and has Kumagai and Oba's correction for a charge's images. A level (q/q′) is the Fermi level at which those charges' lowest forms tie. Unless they say otherwise, levels are counted from the same method's conduction edge in the perfect cell, with its atoms at rest, so a positive one is in the band. The valence edge is that cell's highest filled level, and a level under it means that the holes would rather be in the band. Two charges' forms may lie at different places, and what is calculated from both then includes the energy of that move. A site that has no such form, as one that traps nothing, has no value. Two sites that lead to one form count once. The methods share their sites, so they can agree on a difference that is only the sites' scatter. At 30 sites of ten such defects in three compositions, r²SCAN's search was repeated with up to twice the starts and other random shakes. Of their 55 forms, 51 kept their energy within 0.05 eV. The other four differed by 0.3 to 0.5 eV (20 to 35% of r²SCAN's mean gap), two each way, so a search can miss a lower form. In cells four times as large, relaxed again in r²SCAN at the lower cutoff and with no new search, 55 formation energies moved by 0.13 eV, and 39 levels by 0.12 (root mean squares; both about 9% of that gap). Those of charged added O, of two holes and of two trapped electrons moved by up to 0.5. At the same structures, 16 r²SCAN levels differed in VASP by 0.04 eV, and 47 formation energies by 0.08 (root mean squares; 3 and 6% of that gap). From each method's conduction edge, 27 two-electron levels of added O, and of N, F or Cl in an O's place, lay on average 0.60 eV higher in r²SCAN than in the RPA with G₀W₀'s edge, and 0.42 higher in HSE06 (20 and 14% of G₀W₀'s gap). DD-PBE0's and HISS's differed from the RPA's by 2 and 4% of it (root mean squares). No energy or level of this defect in an amorphous film was compared with a measurement, so those and their trends with composition are unchecked. We found no sound measured energy of a peroxide of In, Ga or Zn. In crystals, the enthalpies of making Li₂O₂, SrO₂ and BaO₂ from their metals' oxides and O₂ were compared with measured ones, at 298 K and with r²SCAN's harmonic modes. HSE06's were too high by 0.29 eV for each added O (a root mean square; 49% of their size), which misses our bar of 0.2 eV, DD-PBE0's by 49%, HISS's by 41% and r²SCAN's by 27%. HSE06's changes between metals were off by 17% of the measured changes, within our bar of 50%. HSE06's gap of amorphous InGaZnO₄ is 21% under measured ones, and DD-PBE0's and HISS's are 8 to 9% over."], "members": [{"member": "In:Ga:Zn = 1:0:0, cooled at 30 K/ps", "note": "Over 14 of 14 sites, with a standard error of about 0.11. Hops were searched at 14 sites, which lets a form settle lower.", "HSE06, relaxed": -0.72}, {"member": "In:Ga:Zn = 3:1:0, cooled at 10 K/ps", "note": "Over 16 of 16 sites, with a standard error of about 0.10. Hops were searched at 15 sites, which lets a form settle lower.", "HSE06, relaxed": -0.98}, {"member": "In:Ga:Zn = 2:1:0, cooled at 10 K/ps", "note": "Over 16 of 16 sites, with a standard error of about 0.07. Hops were searched at 15 sites, which lets a form settle lower.", "HSE06, relaxed": -1.05}, {"member": "In:Ga:Zn = 1:1:0, cooled at 10 K/ps", "note": "Over 16 of 16 sites, with a standard error of about 0.12. Hops were searched at 16 sites, which lets a form settle lower.", "HSE06, relaxed": -0.7}, {"member": "In:Ga:Zn = 1:2:0, cooled at 10 K/ps", "note": "Over 16 of 16 sites, with a standard error of about 0.11. Hops were searched at 16 sites, which lets a form settle lower.", "HSE06, relaxed": -0.71}, {"member": "In:Ga:Zn = 1:5:0, cooled at 10 K/ps", "note": "Over 15 of 16 sites, with a standard error of about 0.08. Hops were searched at 16 sites, which lets a form settle lower.", "HSE06, relaxed": -0.89}, {"member": "In:Ga:Zn = 0:1:0, cooled at 10 K/ps", "note": "Over 16 of 16 sites, with a standard error of about 0.08. Hops were searched at 16 sites, which lets a form settle lower.", "HSE06, relaxed": -0.86}]}, {"quantity": "the mean over sites of the formation energy at charge 0, in eV", "methods_and_checks": ["Plane-wave PAW DFT in our DFT code, in periodic amorphous cells of about 72 metal atoms that a learned potential quenched and r²SCAN relaxed. r²SCAN found the structures, and the hybrids are single points there. DD-PBE0 has 1/ε∞ of exact exchange, and HISS is a double range-separated hybrid. Each site is an O that was chosen at random, apart from its cell's others. \"HSE06, relaxed\" is no single point, but has each structure converged again in HSE06. At each charge DFT relaxed starting structures about the site. Where a first round of those gave a form of the wanted sort, with an even number of electrons, a learned potential proposed more. The lowest form of that sort was taken, which needn't be the lowest in the cell. Where hops were searched, it then settled, step by step, into any lower minimum that it reaches with its charge kept, either over less than 0.2 eV or, if that minimum is no hop away, by a way no higher than its lowest hop. The film wasn't annealed about it. At −2 the added O is an oxide ion like the rest, and is taken to be the one that is left over when all O are matched to the perfect film's sites by the least movement. At 0 two O are bonded, as a peroxide. The first starts lay within about 3.5 Å of the chosen O, and were followed wherever they relaxed to. The charge −1, which has one hole within 4.2 Å of the added O, was searched from their forms. A single hole counts as trapped if two atoms have at least 0.45 of its spin in r²SCAN, by Hirshfeld's moments. r²SCAN tends to spread a hole, and to distort the film too little about it. It may find none where a hybrid would, and the hybrids' single points may bind one too weakly. That, or a missed form, would make the correlation energy U too low. So a hole was also relaxed in HSE06 directly, with the metals pushed back from one O near the defect, and the spin set there. It began from r²SCAN's lowest minimum, or from the form with no hole, and r²SCAN's starts may include its result. In \"HSE06, relaxed\", levels and comparisons between sites take the lower of the two forms, unless that hole went over 4.2 Å away. Where it's over 0.1 eV the lower, those comparisons leave out the other methods' values that involve this charge, as a film's means always do. They leave out those values in every method where HSE06's hole didn't stay at the defect, and r²SCAN's lies over 0.2 eV above one that spread or went elsewhere. A formation energy has the Fermi level at the same method's conduction edge, counts O from ½O₂ at rest, and has Kumagai and Oba's correction for a charge's images. A level (q/q′) is the Fermi level at which those charges' lowest forms tie. Unless they say otherwise, levels are counted from the same method's conduction edge in the perfect cell, with its atoms at rest, so a positive one is in the band. The valence edge is that cell's highest filled level, and a level under it means that the holes would rather be in the band. Two charges' forms may lie at different places, and what is calculated from both then includes the energy of that move. A site that has no such form, as one that traps nothing, has no value. Two sites that lead to one form count once. The methods share their sites, so they can agree on a difference that is only the sites' scatter. At 30 sites of ten such defects in three compositions, r²SCAN's search was repeated with up to twice the starts and other random shakes. Of their 55 forms, 51 kept their energy within 0.05 eV. The other four differed by 0.3 to 0.5 eV (20 to 35% of r²SCAN's mean gap), two each way, so a search can miss a lower form. In cells four times as large, relaxed again in r²SCAN at the lower cutoff and with no new search, 55 formation energies moved by 0.13 eV, and 39 levels by 0.12 (root mean squares; both about 9% of that gap). Those of charged added O, of two holes and of two trapped electrons moved by up to 0.5. At the same structures, 16 r²SCAN levels differed in VASP by 0.04 eV, and 47 formation energies by 0.08 (root mean squares; 3 and 6% of that gap). From each method's conduction edge, 27 two-electron levels of added O, and of N, F or Cl in an O's place, lay on average 0.60 eV higher in r²SCAN than in the RPA with G₀W₀'s edge, and 0.42 higher in HSE06 (20 and 14% of G₀W₀'s gap). DD-PBE0's and HISS's differed from the RPA's by 2 and 4% of it (root mean squares). No energy or level of this defect in an amorphous film was compared with a measurement, so those and their trends with composition are unchecked. We found no sound measured energy of a peroxide of In, Ga or Zn. In crystals, the enthalpies of making Li₂O₂, SrO₂ and BaO₂ from their metals' oxides and O₂ were compared with measured ones, at 298 K and with r²SCAN's harmonic modes. HSE06's were too high by 0.29 eV for each added O (a root mean square; 49% of their size), which misses our bar of 0.2 eV, DD-PBE0's by 49%, HISS's by 41% and r²SCAN's by 27%. HSE06's changes between metals were off by 17% of the measured changes, within our bar of 50%. HSE06's gap of amorphous InGaZnO₄ is 21% under measured ones, and DD-PBE0's and HISS's are 8 to 9% over."], "members": [{"member": "In:Ga:Zn = 1:0:0, cooled at 30 K/ps", "note": "Over 14 of 14 sites, with a standard error of about 0.07. Hops were searched at 14 sites, which lets a form settle lower.", "r²SCAN": 0.66, "HSE06": 0.82, "DD-PBE0": 0.82, "HSE06, relaxed": 0.82}, {"member": "In:Ga:Zn = 3:1:0, cooled at 10 K/ps", "note": "Over 16 of 16 sites, with a standard error of about 0.04. Hops were searched at 15 sites, which lets a form settle lower.", "r²SCAN": 0.82, "HSE06": 0.93, "DD-PBE0": 0.92, "HSE06, relaxed": 0.92}, {"member": "In:Ga:Zn = 2:1:0, cooled at 10 K/ps", "note": "Over 16 of 16 sites, with a standard error of about 0.06. Hops were searched at 15 sites, which lets a form settle lower.", "r²SCAN": 0.81, "HSE06": 0.98, "DD-PBE0": 0.97, "HSE06, relaxed": 0.98}, {"member": "In:Ga:Zn = 1:1:0, cooled at 10 K/ps", "note": "Over 16 of 16 sites, with a standard error of about 0.04. Hops were searched at 16 sites, which lets a form settle lower.", "r²SCAN": 0.91, "HSE06": 1.1, "DD-PBE0": 1.09, "HSE06, relaxed": 1.09}, {"member": "In:Ga:Zn = 1:2:0, cooled at 10 K/ps", "note": "Over 16 of 16 sites, with a standard error of about 0.07. Hops were searched at 16 sites, which lets a form settle lower.", "r²SCAN": 0.88, "HSE06": 1.04, "DD-PBE0": 1.02, "HSE06, relaxed": 1.03}, {"member": "In:Ga:Zn = 1:5:0, cooled at 10 K/ps", "note": "Over 15 of 16 sites, with a standard error of about 0.04. Hops were searched at 16 sites, which lets a form settle lower.", "r²SCAN": 0.84, "HSE06": 1.01, "DD-PBE0": 0.99, "HSE06, relaxed": 1.0}, {"member": "In:Ga:Zn = 0:1:0, cooled at 10 K/ps", "note": "Over 16 of 16 sites, with a standard error of about 0.07. Hops were searched at 16 sites, which lets a form settle lower.", "r²SCAN": 0.89, "HSE06": 1.06, "DD-PBE0": 1.04, "HSE06, relaxed": 1.05}], "agreement": {"margin": 0.11, "all methods": {"on_each_member's_sign": {"agree": 7, "disagree": 0}, "on_each_pair's_order": {"agree": 5, "disagree": 0, "too_close_to_tell": 16}}, "HSE06 against r²SCAN": {"on_each_member's_sign": {"agree": 7, "disagree": 0}, "on_each_pair's_order": {"agree": 5, "disagree": 0, "too_close_to_tell": 16}, "mean_difference": 0.161, "mean_absolute_difference_as_percent_of_the_mean_size": 19.4, "mean_absolute_difference_in_changes_between_members_as_percent_of_their_mean_size": null}, "DD-PBE0 against r²SCAN": {"on_each_member's_sign": {"agree": 7, "disagree": 0}, "on_each_pair's_order": {"agree": 5, "disagree": 0, "too_close_to_tell": 16}, "mean_difference": 0.149, "mean_absolute_difference_as_percent_of_the_mean_size": 17.9, "mean_absolute_difference_in_changes_between_members_as_percent_of_their_mean_size": null}, "HSE06, relaxed against r²SCAN": {"on_each_member's_sign": {"agree": 7, "disagree": 0}, "on_each_pair's_order": {"agree": 5, "disagree": 0, "too_close_to_tell": 16}, "mean_difference": 0.154, "mean_absolute_difference_as_percent_of_the_mean_size": 18.6, "mean_absolute_difference_in_changes_between_members_as_percent_of_their_mean_size": null}}}, {"quantity": "the mean over sites of the formation energy at charge −1, in eV", "methods_and_checks": ["Plane-wave PAW DFT in our DFT code, in periodic amorphous cells of about 72 metal atoms that a learned potential quenched and r²SCAN relaxed. r²SCAN found the structures, and the hybrids are single points there. DD-PBE0 has 1/ε∞ of exact exchange, and HISS is a double range-separated hybrid. Each site is an O that was chosen at random, apart from its cell's others. \"HSE06, relaxed\" is no single point, but has each structure converged again in HSE06. At each charge DFT relaxed starting structures about the site. Where a first round of those gave a form of the wanted sort, with an even number of electrons, a learned potential proposed more. The lowest form of that sort was taken, which needn't be the lowest in the cell. Where hops were searched, it then settled, step by step, into any lower minimum that it reaches with its charge kept, either over less than 0.2 eV or, if that minimum is no hop away, by a way no higher than its lowest hop. The film wasn't annealed about it. At −2 the added O is an oxide ion like the rest, and is taken to be the one that is left over when all O are matched to the perfect film's sites by the least movement. At 0 two O are bonded, as a peroxide. The first starts lay within about 3.5 Å of the chosen O, and were followed wherever they relaxed to. The charge −1, which has one hole within 4.2 Å of the added O, was searched from their forms. A single hole counts as trapped if two atoms have at least 0.45 of its spin in r²SCAN, by Hirshfeld's moments. r²SCAN tends to spread a hole, and to distort the film too little about it. It may find none where a hybrid would, and the hybrids' single points may bind one too weakly. That, or a missed form, would make the correlation energy U too low. So a hole was also relaxed in HSE06 directly, with the metals pushed back from one O near the defect, and the spin set there. It began from r²SCAN's lowest minimum, or from the form with no hole, and r²SCAN's starts may include its result. In \"HSE06, relaxed\", levels and comparisons between sites take the lower of the two forms, unless that hole went over 4.2 Å away. Where it's over 0.1 eV the lower, those comparisons leave out the other methods' values that involve this charge, as a film's means always do. They leave out those values in every method where HSE06's hole didn't stay at the defect, and r²SCAN's lies over 0.2 eV above one that spread or went elsewhere. A formation energy has the Fermi level at the same method's conduction edge, counts O from ½O₂ at rest, and has Kumagai and Oba's correction for a charge's images. A level (q/q′) is the Fermi level at which those charges' lowest forms tie. Unless they say otherwise, levels are counted from the same method's conduction edge in the perfect cell, with its atoms at rest, so a positive one is in the band. The valence edge is that cell's highest filled level, and a level under it means that the holes would rather be in the band. Two charges' forms may lie at different places, and what is calculated from both then includes the energy of that move. A site that has no such form, as one that traps nothing, has no value. Two sites that lead to one form count once. The methods share their sites, so they can agree on a difference that is only the sites' scatter. At 30 sites of ten such defects in three compositions, r²SCAN's search was repeated with up to twice the starts and other random shakes. Of their 55 forms, 51 kept their energy within 0.05 eV. The other four differed by 0.3 to 0.5 eV (20 to 35% of r²SCAN's mean gap), two each way, so a search can miss a lower form. In cells four times as large, relaxed again in r²SCAN at the lower cutoff and with no new search, 55 formation energies moved by 0.13 eV, and 39 levels by 0.12 (root mean squares; both about 9% of that gap). Those of charged added O, of two holes and of two trapped electrons moved by up to 0.5. At the same structures, 16 r²SCAN levels differed in VASP by 0.04 eV, and 47 formation energies by 0.08 (root mean squares; 3 and 6% of that gap). From each method's conduction edge, 27 two-electron levels of added O, and of N, F or Cl in an O's place, lay on average 0.60 eV higher in r²SCAN than in the RPA with G₀W₀'s edge, and 0.42 higher in HSE06 (20 and 14% of G₀W₀'s gap). DD-PBE0's and HISS's differed from the RPA's by 2 and 4% of it (root mean squares). No energy or level of this defect in an amorphous film was compared with a measurement, so those and their trends with composition are unchecked. We found no sound measured energy of a peroxide of In, Ga or Zn. In crystals, the enthalpies of making Li₂O₂, SrO₂ and BaO₂ from their metals' oxides and O₂ were compared with measured ones, at 298 K and with r²SCAN's harmonic modes. HSE06's were too high by 0.29 eV for each added O (a root mean square; 49% of their size), which misses our bar of 0.2 eV, DD-PBE0's by 49%, HISS's by 41% and r²SCAN's by 27%. HSE06's changes between metals were off by 17% of the measured changes, within our bar of 50%. HSE06's gap of amorphous InGaZnO₄ is 21% under measured ones, and DD-PBE0's and HISS's are 8 to 9% over."], "members": [{"member": "In:Ga:Zn = 1:0:0, cooled at 30 K/ps", "note": "Over 14 of 14 sites, with a standard error of about 0.08. Hops were searched at 14 sites, which lets a form settle lower.", "HSE06, relaxed": 0.56}, {"member": "In:Ga:Zn = 3:1:0, cooled at 10 K/ps", "note": "Over 16 of 16 sites, with a standard error of about 0.06. Hops were searched at 15 sites, which lets a form settle lower.", "HSE06, relaxed": 0.76}, {"member": "In:Ga:Zn = 2:1:0, cooled at 10 K/ps", "note": "Over 15 of 16 sites, with a standard error of about 0.06. Hops were searched at 15 sites, which lets a form settle lower.", "HSE06, relaxed": 0.67}, {"member": "In:Ga:Zn = 1:1:0, cooled at 10 K/ps", "note": "Over 15 of 16 sites, with a standard error of about 0.06. Hops were searched at 16 sites, which lets a form settle lower.", "HSE06, relaxed": 0.45}, {"member": "In:Ga:Zn = 1:2:0, cooled at 10 K/ps", "note": "Over 14 of 16 sites, with a standard error of about 0.08. Hops were searched at 16 sites, which lets a form settle lower.", "HSE06, relaxed": 0.15}, {"member": "In:Ga:Zn = 1:5:0, cooled at 10 K/ps", "note": "Over 15 of 16 sites, with a standard error of about 0.07. Hops were searched at 16 sites, which lets a form settle lower.", "HSE06, relaxed": 0.05}, {"member": "In:Ga:Zn = 0:1:0, cooled at 10 K/ps", "note": "Over 15 of 16 sites, with a standard error of about 0.09. Hops were searched at 16 sites, which lets a form settle lower.", "HSE06, relaxed": -0.2}]}, {"quantity": "the mean over sites of the formation energy at charge −2, in eV", "methods_and_checks": ["Plane-wave PAW DFT in our DFT code, in periodic amorphous cells of about 72 metal atoms that a learned potential quenched and r²SCAN relaxed. r²SCAN found the structures, and the hybrids are single points there. DD-PBE0 has 1/ε∞ of exact exchange, and HISS is a double range-separated hybrid. Each site is an O that was chosen at random, apart from its cell's others. \"HSE06, relaxed\" is no single point, but has each structure converged again in HSE06. At each charge DFT relaxed starting structures about the site. Where a first round of those gave a form of the wanted sort, with an even number of electrons, a learned potential proposed more. The lowest form of that sort was taken, which needn't be the lowest in the cell. Where hops were searched, it then settled, step by step, into any lower minimum that it reaches with its charge kept, either over less than 0.2 eV or, if that minimum is no hop away, by a way no higher than its lowest hop. The film wasn't annealed about it. At −2 the added O is an oxide ion like the rest, and is taken to be the one that is left over when all O are matched to the perfect film's sites by the least movement. At 0 two O are bonded, as a peroxide. The first starts lay within about 3.5 Å of the chosen O, and were followed wherever they relaxed to. The charge −1, which has one hole within 4.2 Å of the added O, was searched from their forms. A single hole counts as trapped if two atoms have at least 0.45 of its spin in r²SCAN, by Hirshfeld's moments. r²SCAN tends to spread a hole, and to distort the film too little about it. It may find none where a hybrid would, and the hybrids' single points may bind one too weakly. That, or a missed form, would make the correlation energy U too low. So a hole was also relaxed in HSE06 directly, with the metals pushed back from one O near the defect, and the spin set there. It began from r²SCAN's lowest minimum, or from the form with no hole, and r²SCAN's starts may include its result. In \"HSE06, relaxed\", levels and comparisons between sites take the lower of the two forms, unless that hole went over 4.2 Å away. Where it's over 0.1 eV the lower, those comparisons leave out the other methods' values that involve this charge, as a film's means always do. They leave out those values in every method where HSE06's hole didn't stay at the defect, and r²SCAN's lies over 0.2 eV above one that spread or went elsewhere. A formation energy has the Fermi level at the same method's conduction edge, counts O from ½O₂ at rest, and has Kumagai and Oba's correction for a charge's images. A level (q/q′) is the Fermi level at which those charges' lowest forms tie. Unless they say otherwise, levels are counted from the same method's conduction edge in the perfect cell, with its atoms at rest, so a positive one is in the band. The valence edge is that cell's highest filled level, and a level under it means that the holes would rather be in the band. Two charges' forms may lie at different places, and what is calculated from both then includes the energy of that move. A site that has no such form, as one that traps nothing, has no value. Two sites that lead to one form count once. The methods share their sites, so they can agree on a difference that is only the sites' scatter. At 30 sites of ten such defects in three compositions, r²SCAN's search was repeated with up to twice the starts and other random shakes. Of their 55 forms, 51 kept their energy within 0.05 eV. The other four differed by 0.3 to 0.5 eV (20 to 35% of r²SCAN's mean gap), two each way, so a search can miss a lower form. In cells four times as large, relaxed again in r²SCAN at the lower cutoff and with no new search, 55 formation energies moved by 0.13 eV, and 39 levels by 0.12 (root mean squares; both about 9% of that gap). Those of charged added O, of two holes and of two trapped electrons moved by up to 0.5. At the same structures, 16 r²SCAN levels differed in VASP by 0.04 eV, and 47 formation energies by 0.08 (root mean squares; 3 and 6% of that gap). From each method's conduction edge, 27 two-electron levels of added O, and of N, F or Cl in an O's place, lay on average 0.60 eV higher in r²SCAN than in the RPA with G₀W₀'s edge, and 0.42 higher in HSE06 (20 and 14% of G₀W₀'s gap). DD-PBE0's and HISS's differed from the RPA's by 2 and 4% of it (root mean squares). No energy or level of this defect in an amorphous film was compared with a measurement, so those and their trends with composition are unchecked. We found no sound measured energy of a peroxide of In, Ga or Zn. In crystals, the enthalpies of making Li₂O₂, SrO₂ and BaO₂ from their metals' oxides and O₂ were compared with measured ones, at 298 K and with r²SCAN's harmonic modes. HSE06's were too high by 0.29 eV for each added O (a root mean square; 49% of their size), which misses our bar of 0.2 eV, DD-PBE0's by 49%, HISS's by 41% and r²SCAN's by 27%. HSE06's changes between metals were off by 17% of the measured changes, within our bar of 50%. HSE06's gap of amorphous InGaZnO₄ is 21% under measured ones, and DD-PBE0's and HISS's are 8 to 9% over."], "members": [{"member": "In:Ga:Zn = 1:0:0, cooled at 30 K/ps", "note": "Over 13 of 14 sites, with a standard error of about 0.10. Hops were searched at 14 sites, which lets a form settle lower.", "r²SCAN": -0.37, "HSE06": -0.32, "DD-PBE0": -0.88, "HSE06, relaxed": -0.4}, {"member": "In:Ga:Zn = 3:1:0, cooled at 10 K/ps", "note": "Over 15 of 16 sites, with a standard error of about 0.08. Hops were searched at 15 sites, which lets a form settle lower.", "r²SCAN": -0.23, "HSE06": -0.31, "DD-PBE0": -0.97, "HSE06, relaxed": -0.4}, {"member": "In:Ga:Zn = 2:1:0, cooled at 10 K/ps", "note": "Over 15 of 16 sites, with a standard error of about 0.10. Hops were searched at 15 sites, which lets a form settle lower.", "r²SCAN": -0.52, "HSE06": -0.62, "DD-PBE0": -1.32, "HSE06, relaxed": -0.7}, {"member": "In:Ga:Zn = 1:1:0, cooled at 10 K/ps", "note": "Over 14 of 16 sites, with a standard error of about 0.10. Hops were searched at 16 sites, which lets a form settle lower.", "r²SCAN": -0.78, "HSE06": -0.82, "DD-PBE0": -1.63, "HSE06, relaxed": -0.9}, {"member": "In:Ga:Zn = 1:2:0, cooled at 10 K/ps", "note": "Over 14 of 16 sites, with a standard error of about 0.08. Hops were searched at 16 sites, which lets a form settle lower.", "r²SCAN": -1.29, "HSE06": -1.43, "DD-PBE0": -2.33, "HSE06, relaxed": -1.5}, {"member": "In:Ga:Zn = 1:5:0, cooled at 10 K/ps", "note": "Over 16 of 16 sites, with a standard error of about 0.09. Hops were searched at 16 sites, which lets a form settle lower.", "r²SCAN": -1.54, "HSE06": -1.74, "DD-PBE0": -2.76, "HSE06, relaxed": -1.81}, {"member": "In:Ga:Zn = 0:1:0, cooled at 10 K/ps", "note": "Over 15 of 16 sites, with a standard error of about 0.10. Hops were searched at 16 sites, which lets a form settle lower.", "r²SCAN": -1.99, "HSE06": -2.28, "DD-PBE0": -3.4, "HSE06, relaxed": -2.33}], "agreement": {"margin": 0.14, "all methods": {"on_each_member's_sign": {"agree": 7, "disagree": 0}, "on_each_pair's_order": {"agree": 19, "disagree": 0, "too_close_to_tell": 2}}, "HSE06 against r²SCAN": {"on_each_member's_sign": {"agree": 7, "disagree": 0}, "on_each_pair's_order": {"agree": 20, "disagree": 0, "too_close_to_tell": 1}, "mean_difference": -0.114, "mean_absolute_difference_as_percent_of_the_mean_size": 13.4, "mean_absolute_difference_in_changes_between_members_as_percent_of_their_mean_size": 16.7}, "DD-PBE0 against r²SCAN": {"on_each_member's_sign": {"agree": 7, "disagree": 0}, "on_each_pair's_order": {"agree": 20, "disagree": 0, "too_close_to_tell": 1}, "mean_difference": -0.939, "mean_absolute_difference_as_percent_of_the_mean_size": 97.8, "mean_absolute_difference_in_changes_between_members_as_percent_of_their_mean_size": 46.5}, "HSE06, relaxed against r²SCAN": {"on_each_member's_sign": {"agree": 7, "disagree": 0}, "on_each_pair's_order": {"agree": 20, "disagree": 0, "too_close_to_tell": 1}, "mean_difference": -0.189, "mean_absolute_difference_as_percent_of_the_mean_size": 19.6, "mean_absolute_difference_in_changes_between_members_as_percent_of_their_mean_size": 15.1}}}]}